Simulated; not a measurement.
{"material": "amorphous Ge₁₃Se₅₃S₂₆Te₈", "family": "infrared chalcogenide glasses", "design": {"base": "Se", "second": "Ge", "second_percent": 13, "third": "S", "third_percent": 26, "fourth": "Te", "fourth_percent": 8}, "nominal_atomic_percent": {"Ge": 13.0, "S": 26.0, "Se": 53.0, "Te": 8.0}, "method": "A learned potential (a NEP) cooled 6 melts of about 100 atoms (starting temperature 1200 K) at 0.7 K/ps, under 0.3 GPa, and another, PET-MAD, annealed them. r²SCAN+rVV10 then relaxed each glass's atoms and volume at 0 K. The melts were cooled under a load, which was chosen to bring six trial glasses near their measured densities. So fast a quench leaves more disorder than a real glass has, and the composition may really crystallise or unmix. VASP then calculated the cells in r²SCAN+rVV10 at one k-point, without spin. A cell counts as relaxed if no force is over 0.15 eV/Å. A learned potential proposes how the ions follow a strain or a field, and directions in which it slides are pinned. That can leave one cell's modulus a fifth too high. The moduli are Voigt's averages, an upper bound. Neighbours are counted within 0.4 Å of the sum of their covalent radii but not across four-membered rings, and their means are over the atoms. The mean bond length averages each kind of bond's median. The formation energy is from the elements' crystals and molecules, whose runs had their own cutoff and k-meshes, with no correction. The electrons' responses are plain r²SCAN's. The spectrum is of independent electrons on a finer mesh, with the empty bands raised by HSE06's shift. Tauc's line is fitted where α is 100,000 to 400,000 per cm. The index is at 1550 nm, from that spectrum alone. The index leaves out the defects' absorption, below the Tauc gap or under 0.25 eV in r²SCAN. A nearly gapless cell's index can be a fifth from the others'.", "check_against_measurements": {"summary": "Against measurements on chalcogenide films and glasses, this method's mean error, and its root-mean-square error in a change, were: density 3% low and 4% (32 cases, and 1 with no value); Young's modulus 14% low and 20% (32 cases); index 7% high and 11% (18 cases); dielectric constant κ 4% high and 24% (8 cases, and 2 with no value); Tauc gap 22% low and 29% (27 cases). Over amorphous materials of all sorts, they were 1% high and 2% for 50 bond lengths, and 1% high and 13% for 53 coordination numbers. Between like materials the Tauc gap did no better than predicting no change. There were too few cases to judge dielectric constant κ. No formation energy or thermal conductivity was compared.", "properties": {"density": {"bar": "met", "least_change_taken_as_resolved": "10%"}, "Young's modulus": {"bar": "missed, with an error in a change of 20%, against a bar of 13% and 44% for predicting no change", "least_change_taken_as_resolved": "22%"}, "refractive index": {"bar": "missed, with an error in a change of 11%, against a bar of 3.5% and 22% for predicting no change", "least_change_taken_as_resolved": "13%"}, "mean bond length": {"bar": "missed, with an error in a change of 2.7% among films, against a bar of 2% and 22% for predicting no change", "least_change_taken_as_resolved": "4%"}, "mean coordination number": {"bar": "missed, with an error in a change of 13% (15% among films), against a bar of 10% and 69% for predicting no change", "least_change_taken_as_resolved": "17%"}}, "failed": {"Tauc gap, between like materials": "an error in a change of 29%, against a bar of 9% and 24% for predicting no change"}}, "remarks": ["Tauc's line is fitted to the cells' mean r²SCAN spectrum of independent electrons, raised by that much, where α is 100,000 to 400,000 cm⁻¹."], "density_g_per_cm3": {"mean": 3.812, "standard_error": 0.026, "cells": 6}, "youngs_modulus_gpa": {"mean": 11.609, "standard_error": 0.724, "cells": 5}, "refractive_index": {"mean": 2.527, "standard_error": 0.031, "cells": 4}, "static_dielectric_constant": {"mean": 8.104, "standard_error": 0.572, "cells": 3}, "tauc_gap_ev": {"mean": 1.528, "standard_error": 0.037, "cells": 4}, "mean_coordination": {"mean": 2.273, "standard_error": 0.004, "cells": 6}, "mean_bond_length_angstrom": {"mean": 2.336, "standard_error": 0.002, "cells": 6}, "formation_energy_ev_per_atom": {"mean": -0.032, "standard_error": 0.003, "cells": 6}, "reuss_lower_bound_on_youngs_modulus_gpa": 8.155, "neighbours": {"Ge": {"S": {"number": 1.654, "median_distance_angstrom": 2.245}, "Se": {"number": 2.333, "median_distance_angstrom": 2.383}}, "S": {"Ge": {"number": 0.827, "median_distance_angstrom": 2.245}, "S": {"number": 0.269, "median_distance_angstrom": 2.035}, "Se": {"number": 0.776, "median_distance_angstrom": 2.214}, "Te": {"number": 0.128, "median_distance_angstrom": 2.42}}, "Se": {"Ge": {"number": 0.572, "median_distance_angstrom": 2.383}, "S": {"number": 0.381, "median_distance_angstrom": 2.214}, "Se": {"number": 0.843, "median_distance_angstrom": 2.358}, "Te": {"number": 0.201, "median_distance_angstrom": 2.562}}, "Te": {"Ge": {"number": 0.021, "median_distance_angstrom": 2.563}, "S": {"number": 0.417, "median_distance_angstrom": 2.42}, "Se": {"number": 1.333, "median_distance_angstrom": 2.562}, "Te": {"number": 0.417, "median_distance_angstrom": 2.827}}}, "spectrum": {"note": "Near and below the gap it includes the defect states that so fast a quench leaves.", "photon_energy_ev": [0.5, 1.0, 1.5, 2.0, 2.5, 3.0, 3.5, 4.0, 4.5], "epsilon_2": [0.0, 0.063, 0.146, 1.1, 3.277, 5.172, 6.54, 6.59, 6.008]}, "notes_on_the_results": {"remarks": ["Cell 1 gave no response to a field. The electrons didn't reach self-consistency.", "Cell 3 gave no elastic constants. They came out unstable, which this method's noise can cause.", "HSE06's highest filled and lowest empty levels at Γ, which may be a defect's, lie 1.70, 1.58, 0.80, 1.66 eV apart in the cells. It puts the six levels on each side of the gap 0.59 eV further apart, on average, than r²SCAN does.", "The cells' own indices are 2.505, 2.515, 2.613, 2.473, and those cells' mean density is 3.832 g/cm³."]}, "run_times": ["melt and quench on a learned NEP in LAMMPS, and an anneal on PET-MAD-S 1.6, 6 runs (100 atoms): 1,235 to 1,319 s each on 4 vCPUs (AMD EPYC).", "r²SCAN+rVV10 relaxation in VASP, 6 runs (100 atoms): 481 to 3,545 s each on 16 vCPUs (AMD EPYC, Intel Xeon).", "r²SCAN response to a field in VASP, with no result: 9,535 s on 16 vCPUs (AMD EPYC).", "r²SCAN+rVV10 elastic constants in VASP, 5 runs (100 atoms): 974 to 1,745 s each on 16 vCPUs (AMD EPYC, Intel Xeon).", "HSE06 levels in VASP, 4 runs (100 atoms): 105 to 242 s each on 16 vCPUs (AMD EPYC, Intel Xeon).", "r²SCAN optical spectrum in VASP, 4 runs (100 atoms): 431 to 861 s each on 16 vCPUs (AMD EPYC, Intel Xeon).", "r²SCAN response to a field in VASP, 3 runs (100 atoms): 1,260 to 2,953 s each on 16 vCPUs (AMD EPYC, Intel Xeon).", "r²SCAN+rVV10 force constants in VASP, 3 runs (100 atoms): 581 to 921 s each on 16 vCPUs (AMD EPYC, Intel Xeon).", "r²SCAN+rVV10 elastic constants in VASP, with no result: 1,184 s on 16 vCPUs (AMD EPYC)."]}